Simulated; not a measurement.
{"film": "amorphous InGaZnO₄", "defect": "two H in an oxygen vacancy", "method": "Plane-wave PAW DFT in VASP 6.6.1, with the potentials In_d, Ga_d_GW, Zn, O and H, at 450 eV, in a periodic amorphous cell of about 72 metal atoms, made self-consistent at the one k-point (¼, ¼, ¼). Each run begins with a rough one in PBEsol, which in a charged cell gives a BRMIX warning, as it starts from neutral atoms. Every run is a single point at a structure that r²SCAN relaxed in our DFT code, in a cell that a learned potential had quenched. A defect's structure is a minimum from a search about one site. It needn't be the lowest there, nor its charge the stable one. The cell has one defect for about 100 O, and a uniform background cancels any charge. Its O are matched to the perfect film's by the least movement, which also names any vacant site, and a distance from the defect is from the nearest of that site and its H. r²SCAN and LAK are meta-GGAs, and HSE06 is a screened hybrid. A quadrupole coupling, as NMR sees it, is C_Q = eQV_zz/h, where V_zz is the largest principal value in size of the electric field gradient at the nucleus, with the atoms at rest and no spin. η is that tensor's asymmetry, from 0 to 1, and near 1 the sign of C_Q means little. Q is 2.85783 for ²H, −25.58 for ¹⁷O, 772 for ¹¹⁵In, 107 for ⁷¹Ga and 122 for ⁶⁷Zn, in mb (Pyykkö, Mol. Phys. 116, 1328, 2018), the last good to 8%. The cores are frozen, so their polarisation is left out. The atoms described are any H, any hydroxyl's O, the nearest metal to any H on metal and, where electrons are trapped, the nearby metal or pair of metals whose spheres gain most s electrons in r²SCAN. Beside an H, those must also match the metals that hold the electrons in our DFT code. If that leaves no O or no metal, the most changed one is added, which is that within 4 Å whose 1s level the defect moves most, up or down. In, Ga and Zn count as bonded to O within 2.65, 2.35 and 2.5 Å, and to H within 2.45, 2.2 and 2.25, and H to O within 1.3.", "film's_making": "The film is modelled by 8 cubic, periodic and stoichiometric cells of 168 atoms, with no surface and no hydrogen of their own. A learned potential cooled each from a melt, at 10 K/ps from 1,900 to 700 K, at no pressure. r²SCAN relaxed the cells to zero pressure, though a cube keeps a shear stress of about 1 GPa, and aged them: it put a vacancy (neutral, and +2) or a proton at each O, or a hydride beside each metal atom, relaxed, undid that and relaxed again, and kept any form that was over 0.04 eV lower with no O–O or metal–metal bond. A wider search can still find lower ones. A sputtered or ALD film isn't made so, and its structure may differ.", "known_errors": "Against PySCF's r²SCAN with all electrons in 11 small molecules, the gradients at In, Ga and Zn were on average 10 to 12% too small with the usual potentials, and 2 to 4% with semicore ones, which free the next s and p shells. With either they were about 4% too small at O, and 3% too large at H. In four cells of amorphous InGaZnO₄, semicore potentials raised In's by 10%, Ga's by 9% and Zn's by 4%. No value here is corrected for that. In five defects' cells with the usual potentials, a cutoff of 600 eV or four k-points moved an element's in r²SCAN by under 1% on average. No larger cell was tried, and no second code has repeated a film.", "lab_check": "Against seven measured couplings of Zn, Ga and O in crystalline oxides and hydroxides, r²SCAN's median miss was 20%, which misses our bar of 15%, LAK's 20% and HSE06's 18%. r²SCAN's were 20 to 26% too small at three Ga, 43% at the one Zn, and up to 17% too large at three O. With semicore potentials, which we tried afterwards, its median miss was 18%. We found none at In or H, or in a film.", "series": "Quadrupole couplings: pairs of H in oxygen vacancies in amorphous InGaZnO₄", "cell": {"name": "cell 1, site 94", "atoms_with_no_defect": "In24 Ga24 Zn24 O96", "side_Å": 12.93, "film's_density_g/cm³": 5.84}, "charge": "0", "hydrogen_is": "one H on metal and a hydroxyl", "metals_about_the_vacant_site_in_the_perfect_film": "In3", "atoms_within_4_Å_of_the_defect_or_described_below,_by_their_numbers_in_this_cell,_xyz_in_Å": "the vacant site: -0.30 -0.18 -0.13; H 167: 0.00 0.00 0.00; H 168: -2.64 -1.08 1.07; O 166: -3.27 -0.38 1.37; O 76: -1.73 -2.49 1.56; In 13: -0.47 1.65 0.62; In 3: 1.64 -1.01 -0.08; In 17: -1.84 -1.13 -1.62; O 139: 0.30 -2.26 -1.26; O 127: 0.08 0.56 2.48; Ga 29: -3.28 -3.33 2.08; In 18: -3.37 -0.39 3.50; In 12: -5.33 -0.73 0.82; O 153: 2.14 0.22 -1.72; O 121: -0.18 2.42 -1.33; O 114: -4.95 -2.82 1.40; In 2: -0.30 -1.51 2.81; O 162: 0.96 -2.39 1.46; Zn 51: 0.57 1.26 -2.67; O 72: 2.91 0.65 0.98; Zn 53: -0.38 -3.33 0.32; O 86: -0.82 0.08 -3.32; O 101: 1.02 2.90 1.31; O 88: -3.48 -2.68 3.89; O 116: -1.47 -0.75 4.35; Ga 38: -3.83 2.16 0.39; O 131: -5.22 1.34 1.23; O 94: -2.26 2.54 1.24; O 126: -3.15 1.81 -1.28; O 118: -5.46 -0.55 3.44; In 7: 1.87 1.73 2.80; O 134: -5.42 -0.14 -1.35; O 82: -2.88 1.53 4.01; In 21: 3.47 1.64 -0.87; O 165: 3.10 -2.52 0.05", "about_this_form": ["A wider search in r²SCAN has since found a lower form at this site and charge.", "In r²SCAN this form's highest filled level lies over the conduction edge or within 0.3 eV of it, so in a larger cell the band may take its electrons.", "The film doesn't go back once this defect is undone, so its changes include a lasting rearrangement."], "nuclei": [{"nucleus": "²H of atom 167", "is": "an H on metal", "neighbours_(and_how_many_O_each_metal_has)": "In at 1.82 Å (4 O), In at 1.93 Å (5 O); nearest O at 2.54 and 2.61 Å", "C_Q_MHz": {"r²SCAN": 0.063, "LAK": 0.065, "HSE06": 0.065}, "η": {"r²SCAN": 0.18, "LAK": 0.18, "HSE06": 0.18}}, {"nucleus": "²H of atom 168", "is": "a hydroxyl's H", "neighbours_(and_how_many_O_each_metal_has)": "nearest O at 0.985 and 1.75 Å; its O has In at 2.13 Å (5 O), In at 2.17 Å (6 O)", "C_Q_MHz": {"r²SCAN": 0.228, "LAK": 0.227, "HSE06": 0.229}, "η": {"r²SCAN": 0.03, "LAK": 0.03, "HSE06": 0.04}}, {"nucleus": "¹⁷O of atom 166", "is": "a hydroxyl's O", "neighbours_(and_how_many_O_each_metal_has)": "In at 2.13 Å (5 O), In at 2.17 Å (6 O); H at 0.985 Å", "from_the_defect_Å": 0.98, "in_the_perfect_film": "Ga at 1.90 Å (4 O), In at 2.11 Å (5 O), In at 2.17 Å (5 O)", "moved_from_there_Å": 1.01, "in_the_perfect_film_in_r²SCAN": {"C_Q_MHz": 5.19, "η": 0.15}, "C_Q_MHz": {"r²SCAN": -4.28, "LAK": -4.52, "HSE06": -4.31}, "η": {"r²SCAN": 0.93, "LAK": 0.82, "HSE06": 0.96}}, {"nucleus": "¹¹⁵In of atom 13", "is": "the nearest metal to an H on metal", "neighbours": "O at 2.06, 2.09, 2.12 and 2.22 Å; H at 1.82 Å; nearest metal In at 3.20 Å", "from_the_defect_Å": 1.82, "in_the_perfect_film": "O at 2.04, 2.05, 2.13, 2.16 and 2.19 Å; nearest metal Zn at 3.03 Å", "moved_from_there_Å": 0.35, "in_the_perfect_film_in_r²SCAN": {"C_Q_MHz": 323, "η": 0.68}, "C_Q_MHz": {"r²SCAN": -102, "LAK": -101, "HSE06": -103}, "η": {"r²SCAN": 0.69, "LAK": 0.68, "HSE06": 0.67}}, {"nucleus": "¹¹⁵In of atom 17", "is": "a metal with a share of the trapped electrons", "neighbours": "O at 2.18, 2.32 and 2.46 Å; nearest metal Zn at 3.08 Å", "from_the_defect_Å": 2.35, "in_the_perfect_film": "O at 2.06, 2.11, 2.17, 2.18 and 2.28 Å; nearest metal Ga at 3.16 Å", "moved_from_there_Å": 0.5, "s_electrons_gained_in_r²SCAN": 0.39, "in_the_perfect_film_in_r²SCAN": {"C_Q_MHz": -173, "η": 0.79}, "C_Q_MHz": {"r²SCAN": -300, "LAK": -307, "HSE06": -312}, "η": {"r²SCAN": 0.47, "LAK": 0.45, "HSE06": 0.45}}], "other_atoms_within_4_Å": {"columns": "the atom (and its neighbours), its distance from the defect in Å, C_Q in MHz in the perfect film in r²SCAN, the same here in r²SCAN, LAK and HSE06, and η here in r²SCAN", "rows": ["O 76 (InGaZn) 1.75 4.95 3.90 3.66 4.11 0.85", "In 3 (5 O and 1 H, was 5 O) 1.93 -161 170 170 176 0.87", "O 139 (In2Zn2, was In2Zn) 2.45 3.68 -2.49 -2.40 -2.43 0.71", "O 127 (In3Zn) 2.54 -2.24 1.88 1.84 1.93 0.84", "Ga 29 (4 O) 2.55 22.1 21.3 21.4 22.4 0.38", "In 18 (5 O) 2.63 -261 -221 -219 -234 1.00", "In 12 (6 O, was 5 O) 2.73 308 306 302 321 0.49", "O 153 (In2GaZn) 2.75 1.77 1.81 1.65 1.98 0.44", "O 121 (InZn3) 2.77 -1.23 -1.38 -1.28 -1.47 0.27", "O 114 (InGa2) 2.91 5.72 5.79 5.37 5.97 0.04", "In 2 (5 O) 2.95 236 -262 -260 -276 0.68", "O 162 (In2GaZn) 2.97 -1.84 -1.78 -1.66 -1.88 0.21", "Zn 51 (4 O) 3.01 23.1 29.5 30.0 30.0 0.51", "O 72 (In3Ga, was In2Ga) 3.14 4.20 -1.65 -1.55 -1.79 0.78", "Zn 53 (4 O, was 5 O) 3.19 -19.9 28.9 29.3 29.3 0.87", "O 86 (InGaZn2) 3.25 -1.69 1.57 1.53 1.70 0.42", "O 101 (In2Zn) 3.34 3.34 3.33 3.00 3.57 0.36", "O 88 (In3Ga) 3.34 2.28 3.19 3.06 3.30 0.33", "O 116 (In2Zn2) 3.49 1.78 -2.18 -2.07 2.25 0.97", "Ga 38 (4 O) 3.52 -15.9 26.3 26.4 27.2 0.81", "O 131 (In2Ga) 3.54 5.63 4.96 4.55 5.22 0.34", "O 94 (InGaZn, was InGaZn2) 3.61 2.37 5.77 5.37 5.99 0.40", "O 126 (Ga2Zn, was InGaZn) 3.66 4.64 4.69 4.43 4.90 0.26", "O 118 (In3Ga, was In2Ga) 3.71 3.71 -3.65 -3.50 -3.78 0.24", "In 7 (5 O) 3.79 272 380 377 400 0.50", "O 134 (InGa2) 3.81 5.31 5.72 5.28 5.99 0.24", "O 82 (InGaZn) 3.94 4.30 3.87 3.59 4.06 0.01", "In 21 (5 O) 3.94 318 292 287 308 0.79", "O 165 (InGaZn) 4.00 4.49 3.62 3.41 3.80 0.74"]}, "run_times": ["r²SCAN ground state, with core levels and field gradients, in VASP, 2 runs (168 to 169 atoms): 577 to 761 s each on 16 vCPUs (AMD EPYC).", "LAK ground state, with core levels and field gradients, in VASP (169 atoms): 573 s on 16 vCPUs (AMD EPYC).", "HSE06 ground state, with core levels and field gradients, in VASP (169 atoms): 3,134 s on 16 vCPUs (AMD EPYC)."]}